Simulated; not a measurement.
{"property": "core-level binding energies and their shifts (XPS)", "surface": "α-cristobalite SiO₂(101) with 4.9 single silanols per nm²", "species": "What this step leaves on the surface.", "step": "Ligand's removal by a hydrogen atom, on α-cristobalite SiO₂(101) with 4.9 single silanols per nm²: first Si(nPr)(OMe)₃ binds at O–H and loses OMe as MeOH; and in this step an H atom takes the grafted group's nPr, as C₃H₈", "equation": "O–Si(nPr)(OMe)₂* + H → O–Si(OMe)₂* + C₃H₈", "notation": "A star marks what is bound to the surface. The atoms before a grafted atom count the surface's hydrogens that its ligands have taken, and it may be bonded to more. nPr is propyl and OMe is methoxo.", "molecules": ["Si(nPr)(OMe)₃, trimethoxy(propyl)silane", "H, hydrogen atom", "C₃H₈, propane"], "structure_from": "r²SCAN+rVV10 in our DFT code relaxed it, after a search with a learned potential. In that functional the step's energy is -0.40 eV, where a negative one is downhill. That doesn't show that the step occurs, and the product may have lower forms.", "series": ["Core levels after a step on α-cristobalite SiO₂(101) with 4.9 single silanols per nm²: first Si(OMe)₃L binds at O–H and loses OMe as MeOH; and in this step an H atom takes the grafted group's L, as HL, changing the ligand L", "Core levels after a step on α-cristobalite SiO₂(101) with 4.9 single silanols per nm²: first Si(nPr)(OMe)₃ binds at O–H and loses OMe as MeOH; and in this step an H atom takes the grafted group's L, as HL, changing which ligand L reacts"], "slab": "The slab was cut from the bulk crystal, with two sheets of tetrahedra. Its lowest layers are held at the bulk's places, and their cut bonds are capped with H. Its top was annealed with the learned potential PET-MAD-S 1.6, and r²SCAN+rVV10 then chose among several forms. Here its cell has 66 O, 33 Si, 21 H and 2 C in all, on 1.63 nm², which makes 0.61 of the added species per nm².", "definition": "A binding energy is the energy that takes one electron out of that atom's core shell, with the other electrons relaxed and the nuclei held, as in the main line of an X-ray photoelectron spectrum (XPS). It counts from the clean face's vacuum level, with the substrate's own lines held where they are on the clean face, as spectra are aligned in practice. A measured spectrum counts from the sample's Fermi level, and so lies several eV lower, so it's the distances between the lines here, the substrate's included, that compare with one. A shift is this line less the other, so that a positive one is a higher binding energy. Its initial-state part is the change in the depth of the shell's Kohn–Sham level without a hole, and its final-state part is the rest, which is negative where the hole is better screened. Satellites, multiplets and vibrations are left out.", "method": "Plane-wave PAW DFT in VASP 6.6.1, in r²SCAN, HSE06 and PBEsol, all on that one structure, with a cutoff of 450 eV, real-space projectors, Gaussian smearing of 0.05 eV, the Γ point, and the Coulomb kernel cut off across the vacuum. The PAW files are O, Si_GW, H and C. Each energy is the difference of two self-consistent total energies, with and without the hole (ΔSCF). The hole is spherical and has no spin, and the rest of the core is frozen. The runs are spin-polarised, with the total moment held at 1 μB. The electron leaves the slab. Our own classical correction turns the thin slab, with a hole in every cell, into a thick solid with one hole. It treats the hole as a charge in a layered dielectric (after Komsa and Pasquarello, Phys. Rev. Lett. 110, 095505, 2013), whose permittivity is the slab's own answer to a field in r²SCAN. With a hole the bands' fillings are held, with few or no empty bands, so VASP's warnings of too few bands and of their order are expected. The energy is minimised until a step gains under 3 meV, or for at most 21 steps (twice, if those still gain over 30), in PBEsol from the ground state's orbitals, and then in each other functional from the last one's. That aims at the state which grows out of the ground state, though where the hole pulls an empty level down, electrons can drift into it. Charges are Bader's, from critic2, and count the hole's own. They're only a rough guide to a shift, since a hole makes its atom's basin swell, and the border between two atoms of one element moves easily. So a species' gain of Bader electrons overstates what the hole draws from the slab, most of all where its atom is bonded to the surface. A bond here is a distance within about 0.4 Å of the sum of two covalent radii. For H that is 0.3 Å, so a line's fragment may be named without an H that bridges to the surface.", "scale": "The calculation gives only differences, so each functional is made to match one measured line of each element, which no shift depends on: Si 2p3/2 at 107.1 eV in SiH4 gas (our estimate from the 107.3 eV that Ozaki et al., 2016 give for Si 2p, which we take for the doublet's centre); O 1s at 539.9 eV in H2O gas (as given by Ozaki et al., 2016); C 1s at 290.84 eV in CH4 gas (as given by Wang and Chong, 2025).", "known_errors": "Our lab check was on OH, water and small molecules on oxides, half of them on TiO₂. r²SCAN missed 14 measured shifts between two lines of one element in one sample by 0.30 eV on average, or 11% of their mean size (HSE06 by 0.31 eV and PBEsol by 0.29 eV), and by 1.1 at most, and had the right sign in 14 of the 14 of 0.2 eV or more. It missed 4 distances between lines of unlike elements by 0.34 eV on average, or 0.16% (HSE06 by 0.26 eV and PBEsol by 0.53 eV), and by 0.5 at most. That met our own marks. It had no case like this one, with such a species on this sort of substrate, so these values' errors may be larger. On the molecules by which we chose the PAW files, r²SCAN's shifts differed on average from those of all-electron PySCF, whose whole core relaxes, by 0.18 eV for Si (7%; 6 molecules; 0.11 eV in the final-state part alone), 0.03 eV for O (2%; 8 molecules; 0.05 eV in the final-state part alone) and 0.05 eV for C (1%; 10 molecules; 0.03 eV in the final-state part alone). In tests on a few insulators and semiconductors, a line moved by 0.03 eV on average and 0.16 at most with the holes twice as far apart, at the same coverage (21 holes, in PBEsol); by 0.03 eV on average and 0.10 at most with a thicker slab (9 holes, in PBEsol); by 0.01 eV on average and 0.08 at most with a finer k-mesh (15 holes, in PBEsol); by 0.03 eV on average and 0.13 at most with a cutoff of 600 eV and exact projectors (9 holes, in r²SCAN). Between our thin slabs of one compound, the distance of the substrate's own lines from each other varies by up to about 0.4 eV (0.7 in SrTiO₃). No shift of a surface species from a free molecule was checked against measurements, and such a one also has the error of the face's vacuum level. The lines are for this coverage, and include the field of the species in the other cells. In three PBEsol tests outside metals, a quarter of the coverage moved a line by 0.14 to 0.37 eV, or 14 to 27% of the species' change to the vacuum level. A line also depends on its structure: bonds 0.02 Å shorter moved one molecule's Hf 4f by 0.22 eV.", "substrate": {"about": "Its own lines are of a hole on one atom near the clean slab's middle, which is only 4 Å under its outermost atoms, moved by their initial-state shifts to the mean of that element's atoms there.", "binding_energy_eV": {"Si 2p3/2": {"r²SCAN": 108.64, "HSE06": 108.69, "PBEsol": 108.4}, "O 1s": {"r²SCAN": 537.97, "HSE06": 537.95, "PBEsol": 537.94}}, "electronic_permittivity_in_the_slab's_middle_in_r²SCAN": 2.2, "change_of_the_vacuum_level_from_the_clean_face's_in_r²SCAN_eV": -0.52}, "lines": [{"line": "Si 2p3/2", "atom": "Si1", "which_is": "Si in C2H6O2Si, bonded to 2 O, and to O of the surface", "atoms_like_it_with_itself": 1, "bond_lengths_ang": {"O": [1.64, 1.64], "surface O": [1.62]}, "height_over_the_clean_face's_outermost_heavy_atom_ang": 1.2, "binding_energy_eV": {"r²SCAN": 108.35, "HSE06": 108.44, "PBEsol": 108.17}, "shifts": [{"from": "the substrate's own line", "eV": {"r²SCAN": -0.3, "HSE06": -0.25, "PBEsol": -0.23}, "initial-state_part_in_r²SCAN_eV": -0.14, "final-state_part_in_r²SCAN_eV": -0.16}, {"from": "free Si(nPr)(OMe)3's Si bonded to 3 O and C", "eV": {"r²SCAN": 1.22, "HSE06": 1.27, "PBEsol": 1.14}, "initial-state_part_in_r²SCAN_eV": 1.85, "final-state_part_in_r²SCAN_eV": -0.63}], "in_r²SCAN": {"bader_charge_without_and_with_the_hole_e": [2.42, 2.64], "species'_gain_of_bader_electrons_with_the_hole": 0.29, "moment_without_and_with_the_hole_muB": [0.28, 0.29], "correction_for_the_hole's_images_already_included_eV": 2.17}}, {"line": "O 1s", "atom": "O2", "which_is": "O in C2H6O2Si, bonded to C and Si", "atoms_like_it_with_itself": 2, "bond_lengths_ang": {"C": [1.44], "Si": [1.64]}, "hydrogen_bonds": ["accepted from O, 1.89 Å from the H"], "height_over_the_clean_face's_outermost_heavy_atom_ang": 1.4, "binding_energy_eV": {"r²SCAN": 538.47, "HSE06": 538.45, "PBEsol": 538.55}, "shifts": [{"from": "the substrate's own line", "eV": {"r²SCAN": 0.5, "HSE06": 0.5, "PBEsol": 0.61}, "initial-state_part_in_r²SCAN_eV": 0.61, "final-state_part_in_r²SCAN_eV": -0.11}, {"from": "free Si(nPr)(OMe)3's O bonded to C and Si", "eV": {"r²SCAN": 0.68, "HSE06": 0.7, "PBEsol": 0.66}, "initial-state_part_in_r²SCAN_eV": 1.58, "final-state_part_in_r²SCAN_eV": -0.9}], "in_r²SCAN": {"bader_charge_without_and_with_the_hole_e": [-1.38, -0.8], "species'_gain_of_bader_electrons_with_the_hole": 0.13, "range_of_the_like_atoms'_initial-state_shifts_from_this_one_eV": [0.0, 0.09], "correction_for_the_hole's_images_already_included_eV": 2.21}}, {"line": "C 1s", "atom": "C3", "which_is": "C in C2H6O2Si, bonded to 3 H and O", "atoms_like_it_with_itself": 2, "bond_lengths_ang": {"H": [1.09, 1.09, 1.09], "O": [1.44]}, "height_over_the_clean_face's_outermost_heavy_atom_ang": 1.7, "binding_energy_eV": {"r²SCAN": 292.4, "HSE06": 292.44, "PBEsol": 292.31}, "shifts": [{"from": "free Si(nPr)(OMe)3's C bonded to 3 H and O (the mean of 3 such atoms, at 292.16 eV in r²SCAN, which lie from 292.09 to 292.29)", "eV": {"r²SCAN": 0.24, "HSE06": 0.25, "PBEsol": 0.2}, "initial-state_part_in_r²SCAN_eV": 0.88, "final-state_part_in_r²SCAN_eV": -0.64}], "in_r²SCAN": {"bader_charge_without_and_with_the_hole_e": [0.47, -0.57], "species'_gain_of_bader_electrons_with_the_hole": 0.09, "range_of_the_like_atoms'_initial-state_shifts_from_this_one_eV": [0.0, 0.1], "correction_for_the_hole's_images_already_included_eV": 2.23}}, {"line": "O 1s", "atom": "O4", "which_is": "surface O bonded to Si, and to Si of the species", "atoms_like_it_with_itself": 1, "bond_lengths_ang": {"Si": [1.62], "species Si": [1.62]}, "height_over_the_clean_face's_outermost_heavy_atom_ang": -0.3, "binding_energy_eV": {"r²SCAN": 538.15, "HSE06": 538.11, "PBEsol": 538.14}, "shifts": [{"from": "the substrate's own line", "eV": {"r²SCAN": 0.18, "HSE06": 0.16, "PBEsol": 0.2}, "initial-state_part_in_r²SCAN_eV": 0.32, "final-state_part_in_r²SCAN_eV": -0.14}], "in_r²SCAN": {"bader_charge_without_and_with_the_hole_e": [-1.63, -0.93], "correction_for_the_hole's_images_already_included_eV": 2.07}}], "agreement_of_the_functionals": {"shifts_whose_sign_they_agree_on": 6, "shifts_whose_sign_they_disagree_on": 0, "their_mean_span": "0.07 eV, or 14% of the shifts' mean size"}, "clean_face's_top_atoms'_binding_energies_in_r²SCAN_eV": ["O bonded to H and Si, 0.3 Å deep: 538.52", "Si bonded to 4 O, 1.4 Å deep: 108.74", "O bonded to 2 Si, 1.3 Å deep: 538.13", "Si bonded to 4 O, 1.8 Å deep: 108.64", "O bonded to 2 Si, 1.9 Å deep: 538.04", "Si bonded to 4 O, 2.3 Å deep: 108.73", "O bonded to 2 Si, 2.9 Å deep: 537.98", "Si bonded to 4 O, 2.9 Å deep: 108.63"], "structure": {"about": "In Å, with z along the outward normal. The atoms with lines are numbered, and the rest of the species and the slab's nearest atoms follow.", "cell_ang": [[12.857, 0.0, 0.0], [-2.052, 12.692, 0.0], [0.0, 0.0, 22.0]], "atoms": ["Si1 0.00 0.00 0.00", "O2 1.28 -1.01 0.24", "C3 1.13 -2.41 0.51", "O4 -0.56 -0.07 -1.51", "C 1.45 1.97 1.20", "O 0.57 1.53 0.15", "H 1.45 3.06 1.19", "H 1.10 1.62 2.17", "H 2.45 1.60 1.01", "H 0.46 -2.56 1.36", "H 0.74 -2.93 -0.36", "H 2.12 -2.80 0.74", "Si -0.56 -0.73 -3.00", "H -0.23 2.82 -0.70", "H 2.72 -0.30 -0.75", "O 3.38 0.35 -1.04", "O 0.06 0.35 -4.02", "O 3.46 -3.24 -1.47", "O -2.05 -1.16 -3.41", "O 0.32 -2.08 -3.00", "O -0.78 3.52 -1.11", "H 4.36 -3.06 -1.19", "O -0.80 -4.46 -2.50", "Si 0.24 -3.64 -3.44", "O 1.72 -4.23 -3.20", "O -3.34 1.06 -3.07", "O 2.03 1.75 -2.89", "Si 0.87 1.76 -4.02", "Si -3.52 -0.49 -3.49"]}, "run_times": ["the ground state of a slab in VASP, in PBEsol and then r²SCAN and then HSE06, with its answer to a field (122 atoms): 2,911 s on 16 vCPUs (AMD EPYC).", "a core hole of a slab in VASP, in PBEsol and then r²SCAN and then HSE06, 4 runs (122 atoms): 1,132 to 1,319 s each on 16 vCPUs (AMD EPYC, Intel Xeon)."]}